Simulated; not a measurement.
{"formula": "LiEuPSe4", "space_group": "Ama2", "property": "relaxed structure and ground state", "method": {"name": "r²SCANh", "program": "our DFT code", "in_general": "The crystal is relaxed with density functional theory in our DFT code, a plane-wave PAW code, using r²SCANh, a hybrid of r²SCAN with a tenth of exact exchange, with spin. DFT starts from a learned potential's guess (PET-MAD or PET-OMat) where that lies near the starting structure, and from the starting structure too where the guess goes far. A few collinear magnetic orders are tried wherever a moment survives, and the relaxation keeps the starting symmetry unless such an order lowers it. All this is at 0 K, for perfectly ordered crystals, without zero-point energy, spin–orbit coupling, a Hubbard U or long-range dispersion forces. Here r²SCAN relaxes each crystal first and searches its magnetic orders. r²SCANh then relaxes it again on a coarser k-mesh, and its energy is corrected to the usual mesh by the change that r²SCAN shows between the two. That leaves an error of about 2 meV per atom in an insulator, and up to 20 in a metal. Where both functionals give a crystal no moments and a gap of over 0.15 eV, and r²SCAN shows that the coarser mesh displaces its structure, that is corrected in the same way.", "caveats": ["With divalent europium a hybrid's gap can depend on the code. In HSE06, on the same structures of 18 such crystals, VASP's gap was 6 to about 75% narrower than that of our DFT code, with a median of 13%. The difference was mostly about 0.2 eV, so it matters most in narrow gaps. Our DFT code is probably nearer to HSE06's own result, since its all-electron and PAW gaps agreed within 3% in three such crystals, though no independent code has confirmed that."]}, "notes": ["Eu's 4f electrons are in the valence. Functionals often place such levels poorly, and we haven't tested r²SCANh on them."], "caution": "Some of these results are doubtful; see the notes after them.", "structure": {"cell": {"a": 9.823, "b": 9.939, "c": 7.507}, "sites": [["Li", "4a", 0, 0, 0], ["Eu", "4a", 0, 0, 0.4749], ["P", "4b", 0.25, 0.2091, 0.9877], ["Se", "4b", 0.25, 0.0251, 0.1572], ["Se", "4b", 0.25, 0.3886, 0.159], ["Se", "8c", 0.0619, 0.2084, 0.8254]], "relaxed_in": "r²SCANh", "starting_structure": "a calculated one from the Materials Project", "before_relaxation": {"space_group": "Ama2", "cell": {"a": 9.713, "b": 10.012, "c": 7.593}, "sites": [["Li", "4a", 0, 0, 0], ["Eu", "4a", 0, 0, 0.4746], ["P", "4b", 0.25, 0.2159, 0.9989], ["Se", "4b", 0.25, 0.0291, 0.1695], ["Se", "4b", 0.25, 0.3995, 0.1691], ["Se", "8c", 0.0569, 0.213, 0.8348]]}}, "values": {"volume_Å3_per_atom": 26.18, "density_g_per_cm3": 4.58, "formation_energy_eV_per_atom": -1.087, "band_gap_eV": 1.01, "least_direct_gap_eV": 1.01, "magnetic_order": "antiferromagnetic", "net_spin_moment_μB_per_formula_unit": 0.0, "largest_atomic_spin_moment_μB": 6.91}, "notes_on_the_results": {"notes": ["Relaxed LiEuPSe₄: space group Ama2, 14 atoms in the primitive cell, 26.18 Å³ per atom, 4.58 g/cm³", "Neighbours: Li has 4 Se (2 at 2.53 and 2 at 2.74 Å) and 1 Eu at 3.57 Å [LiSe₄, with angles of 86, 117, 121 and 129°]. Eu has 8 Se at 3.03 to 3.43 Å and 1 Li at 3.57 Å. P has 4 Se (1 at 2.20, 2 at 2.21 and 1 at 2.23 Å). Se1 has 1 P at 2.23 Å, 2 Li at 2.74 Å and 2 Eu at 3.43 Å. Se2 has 1 P at 2.20 Å and 2 Eu at 3.03 Å. Se3 has 1 P at 2.21 Å, 1 Li at 2.53 Å and 2 Eu at 3.17 and 3.40 Å. The shortest Eu–P distance is 3.79 Å.", "Formation energy: −1.087 eV per atom, from bcc Li (space group Im-3m), distorted bcc Eu (space group Cmme, antiferromagnetic in the lowest state that our search found in r²SCANh), black P (space group Cmce; measured enthalpies usually start from red P or else from white P, which lies higher) and trigonal Se (space group P3_121).", "Magnetism: undecided, since r²SCANh can't rank its best parallel and opposed orders. The results here are for the one that is antiferromagnetic, with no net moment. Spins are parallel out to 4.91 Å, and opposed in all of the Eu–Eu pairs at 6.23 Å and in none at 7.51 Å. The spins form alternating (010) layers, 5.0 Å apart. The pairs that Se bridges at over 140° are Eu–Se–Eu at 6.23 Å (143°), all opposed. The moments within atomic spheres, whose radii are about 0.4 of each atom's shortest bond and so grow with it, are Eu ±6.91 μB. r²SCAN searched the magnetic orders from nine collinear starts, and its best with opposed spins was then relaxed in r²SCANh, as were parallel spins. In r²SCANh it lies 0.3 meV per Eu below them, which is too little to rank them. The order that can't be ranked against this one has a net moment. In r²SCAN itself, the best order with opposed spins lies 1.7 meV per Eu below parallel spins.", "r²SCAN had relaxed the crystal to 25.94 Å³ per atom.", "The first relaxation, in r²SCAN, ended with no gap, so r²SCANh was also started from the starting structure. That start ended within 4 meV per atom of the first, which is too near to rank them on these k-meshes. The first one's result is given.", "Band gap (r²SCANh): 1.01 eV, direct. That is in the zone of the magnetic cell, which is twice as large as the crystal's primitive cell and folds its bands. On this structure r²SCAN's gap is 0.18 eV, and direct."]}, "run_times": {"this_calculation": ["Our DFT code, r²SCAN single point, 6 runs (spin-polarised): from 14 s (14 atoms, 16 k-points) to 33 s (28 atoms, 8 k-points) on 4 vCPUs (AMD EPYC), summing to 2.0 min.", "Our DFT code, r²SCAN single point, 36 runs (spin-polarised): from 11 s (14 atoms, 96 k-points, light settings) to 79 s (28 atoms, 128 k-points) on 16 vCPUs, summing to 20 min.", "Our DFT code, r²SCAN relaxation (14 atoms, 108 k-points, spin-polarised, 6 steps): 55 s on 16 vCPUs (Intel Xeon).", "Our DFT code, r²SCAN+U single point, 15 runs (spin-polarised): from 17 s (14 atoms, 32 k-points, light settings) to 51 s (28 atoms, 8 k-points, light settings) on 4 vCPUs, summing to 7.8 min.", "Our DFT code, r²SCAN+U single point, 12 runs (spin-polarised): from 9 s (28 atoms, 12 k-points, light settings) to 42 s (28 atoms, 54 k-points) on 16 vCPUs, summing to 4.1 min.", "Our DFT code, r²SCANh single point, 3 runs (28 atoms, spin-polarised): from 52 s (12 k-points) to 1.8 min (8 k-points) on 32 vCPUs, summing to 3.6 min.", "Our DFT code, r²SCANh single point, 2 runs (14 atoms, 16 k-points, spin-polarised): 57 to 66 s each on 16 vCPUs.", "Our DFT code, PBEsol+U single point, 4 runs (spin-polarised): from 8 s (14 atoms, 8 k-points) to 15 s (28 atoms, 4 k-points) on 4 vCPUs (AMD EPYC), summing to 45 s.", "Our DFT code, r²SCANh single point, 2 runs (28 atoms, 8 k-points, spin-polarised): 4.9 to 13 min each on 32 vCPUs.", "Our DFT code, r²SCANh single point, 2 runs (14 atoms, 16 k-points, spin-polarised): 3.5 to 4.3 min each on 16 vCPUs (AMD EPYC).", "Our DFT code, r²SCANh relaxation, 2 runs (28 atoms, 8 k-points, spin-polarised, 6 steps): 2.4 to 6.2 min each on 32 vCPUs (AMD EPYC).", "Our DFT code, r²SCANh relaxation, 2 runs (14 atoms, 16 k-points, spin-polarised, 6 steps): 90 s to 2.8 min each on 16 vCPUs (AMD EPYC).", "Our DFT code, r²SCAN single point with band energies, 2 runs (28 atoms, 54 k-points, spin-polarised): 31 s (bands at 4 k-points) and 3.1 min (bands at 55 k-points) on 16 vCPUs (AMD EPYC).", "Our DFT code, r²SCANh single point with band energies (28 atoms, 12 k-points, bands at 1 k-point, spin-polarised): 68 s on 32 vCPUs (Intel Xeon).", "Together these used 29 vCPU-hours."]}}